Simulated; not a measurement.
{"formula": "CaC2", "space_group": "I4/mmm", "property": "relaxed structure and ground state", "method": {"name": "OFR2", "program": "VASP 6.6.1", "in_general": "The crystal is relaxed with density functional theory in VASP, a plane-wave PAW code, using OFR2, a meta-GGA functional that takes the density's Laplacian in place of the orbitals' kinetic energy, with spin. DFT starts from a learned potential's guess (PET-MAD or PET-OMat) where that lies near the starting structure, and from the starting structure too where the guess goes far. A few collinear magnetic orders are tried wherever a moment survives, and the relaxation keeps the starting symmetry unless such an order lowers it. All this is at 0 K, for perfectly ordered crystals, without zero-point energy, spin–orbit coupling, a Hubbard U or long-range dispersion forces. VASP gives the energies, forces and stresses, and our own optimiser moves the atoms and the cell, with the stress corrected for the finite cutoff. In our tests 14 of 17 magnets with up to four atoms gave a result, for 4 to 38 core-hours each, and most larger ones hadn't after three hours on 16 CPUs. Its stress missed its energy's slope by enough to move the volumes of elemental H, Mn and Fe by 4 to 5%, and its forces on Zr were noisy by up to 0.08 eV/Å. Two elements that it doesn't take here converged in it to energies that seem too low by over 0.1 eV per atom, and a compound could do the same.", "caveats": ["In our tests this functional took one or more elements, which it isn't run on, to energies that seem too low by over 0.1 eV per atom. A compound could do the same."]}, "values": {"volume_Å3_per_atom": 15.45, "density_g_per_cm3": 2.3, "formation_energy_eV_per_atom": -0.098, "band_gap_eV": 1.27, "least_direct_gap_eV": 2.35, "magnetic_order": "none"}, "structure": {"cell": {"a": 3.821, "c": 6.346}, "sites": [["Ca", "2a", 0, 0, 0], ["C", "4e", 0, 0, 0.4003]], "relaxed_in": "OFR2", "starting_structure": "a calculated one from the Materials Project", "before_relaxation": {"space_group": "I4/mmm", "cell": {"a": 3.869, "c": 6.404}, "sites": [["Ca", "2a", 0, 0, 0], ["C", "4e", 0, 0, 0.4021]]}}, "notes_on_the_results": {"notes": ["Relaxed CaC₂: space group I4/mmm, 3 atoms in the primitive cell, 15.45 Å³ per atom, 2.30 g/cm³", "Neighbours: Ca has 10 C (2 at 2.54 and 8 at 2.78 Å). C has 1 C at 1.27 Å and 5 Ca (1 at 2.54 and 4 at 2.78 Å). The shortest Ca–Ca distance is 3.82 Å.", "Formation energy: −0.098 eV per atom, from fcc Ca (space group Fm-3m) and graphite (space group P6_3/mmc).", "Magnetism: no moments survive from a start with parallel spins.", "Band gap (OFR2): 1.27 eV, indirect, from a point near k = (0, 0, 0.92) to the zone-boundary point k = (0.5, 0.5, 0). The least direct gap is 2.35 eV, at the zone-boundary point k = (0.5, 0.5, 0). Here k is in the reciprocal axes of the conventional cell."]}, "run_times": {"this_calculation": ["VASP, OFR2 single point, 2 runs (3 atoms): 31 s (5×5×5 k-mesh, spin-polarised, light settings) and 33 s (432 k-points) on 4 vCPUs (AMD EPYC).", "The learned potential PET-OMat, finite-difference Hessian to precondition DFT's relaxation (3 atoms): 9 s on 4 vCPUs (AMD EPYC).", "VASP, OFR2 relaxation (3 atoms, 5×5×5 k-mesh, 4 steps): 61 s on 4 vCPUs (AMD EPYC).", "VASP, OFR2 single point with band energies (3 atoms, 200 k-points, bands at 121 k-points): 46 s on 4 vCPUs (AMD EPYC).", "Together these used 12 vCPU-minutes."]}}